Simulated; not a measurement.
{"formula": "CaAg4Al4", "space_group": "I4/m", "property": "relaxed structure and formation energy", "method": {"name": "r²SCAN", "program": "dft", "known_error": "On alloys and other crystals with few anions or none in our tests, it missed measured formation enthalpies by 0.05 eV per atom and volumes by 1.5% on average. Its competing phases and elements may have used any of our builds. Put on one zero, their energies agreed within 0.13 meV per atom in nine of ten, but about one magnetic run in fifty ended in another state."}, "notes": ["The hull is built from a list of measured and predicted phases of these elements, in the same method. Most of those were relaxed by a learned potential and then loosely by DFT, which in a few left the potential's cell as it was.", "In our tests the cohesive energies of 22 transition metals missed by 0.4 eV per atom on average, and a compound carries its elements' errors in proportion.", "The states at the Fermi level are averaged over about 0.1 eV.", "The formation energy is relative to fcc Ca, fcc Ag and fcc Al.", "Our list of phases has no other structure of this formula, so none was compared."], "structure": {"cell": {"a": 8.803, "c": 4.794}, "sites": [["Ca", "2a", 0, 0, 0], ["Ag", "8h", 0.1998, 0.3223, 0], ["Al", "8h", 0.1026, 0.6093, 0]], "relaxed_in": "r²SCAN", "before_relaxation": {"source": "a calculated one from the Alexandria database", "space_group": "I4/m", "cell": {"a": 8.859, "c": 4.825}, "sites": [["Ca", "2a", 0, 0, 0], ["Ag", "8h", 0.205, 0.3272, 0], ["Al", "8h", 0.1005, 0.6115, 0]]}}, "values": {"formation_energy_eV_per_atom": -0.134, "energy_above_hull_meV_per_atom": 88, "cohesive_energy_eV_per_atom": 3.24, "band_gap_eV": 0.0, "states_at_fermi_level_per_eV_per_atom": 0.18, "unenhanced_sommerfeld_coefficient_mJ_per_K2_per_mol_of_atoms": 0.42, "density_g_per_cm3": 5.18, "volume_Å3_per_atom": 20.64, "magnetic_order": "none", "dimensions_of_bonding": 3, "is_polar": false, "nearest_neighbours_Å": {"Ag–Al": 2.56, "Ca–Ag": 3.34}, "neighbours": {"Ca": "12 Ag (4 at 3.34 and 8 at 3.90 Å) and 4 Al at 3.56 Å", "Ag": "5 Al at 2.56 to 2.73 Å, 2 Ag at 2.85 Å and 3 Ca (1 at 3.34 and 2 at 3.90 Å)", "Al": "5 Ag at 2.56 to 2.73 Å, 5 Al (1 at 2.64 and 4 at 3.04 Å) and 1 Ca at 3.56 Å"}, "lowest_mixture_of_other_formulas": [{"formula": "CaAg8Al4", "space_group": "I4/mmm", "share_of_atoms": 0.481, "formation_energy_eV_per_atom": -0.183, "structure_is_from": "OQMD"}, {"formula": "CaAg2Al3", "space_group": "P6/mmm", "share_of_atoms": 0.444, "formation_energy_eV_per_atom": -0.302, "structure_is_from": "Alexandria"}, {"formula": "Al", "share_of_atoms": 0.074}], "energy_above_that_mixture_meV_per_atom": 88}, "notes_on_the_results": {"notes": ["DFT reaches this structure both by itself and after a learned potential has taken the relaxation's first steps. No distortion of lower symmetry was looked for, except any that an order of spins or orbitals brings, so the crystal may be unstable against one.", "No lower state came from starting with parallel spins.", "Its electrons could fill whole bands, but these overlap the next by at least 1.26 eV."]}, "run_times": {"relaxation_and_ground_state": ["The learned potential PET-MAD, first guess at the structure, which DFT may not use (9 atoms): 10 s on 4 vCPUs (AMD EPYC).", "r²SCAN single point, 6 runs (9 atoms): from 7 s (160 k-points, light settings) to 19 s (160 k-points, spin-polarised, light settings) on 4 vCPUs (Intel Xeon), summing to 82 s.", "r²SCAN relaxation, 2 runs (9 atoms): 8 s (648 k-points, 4 steps) and 10 s (256 k-points, 6 steps) on 16 vCPUs.", "r²SCAN relaxation (9 atoms, 81 k-points, 4 steps): 9 s on 4 vCPUs (Intel Xeon).", "r²SCAN single point with band energies (9 atoms, 256 k-points, bands at 193 k-points): 9 s on 16 vCPUs (Intel Xeon).", "Together these used 14 vCPU-minutes."]}}